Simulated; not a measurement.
{"formula": "Zn2Ni11O13", "space_group": "Immm", "property": "surface energy and band edges", "of": {"face": "(0 1 1)", "terminations": ["half a plane of O, with Ni at 0.16 Å, O at 0.32 Å, Ni at 0.48 Å, O at 0.64 Å, Ni at 0.80 Å, O at 0.95 Å, Zn at 1.12 Å, O at 1.28 Å, Ni at 1.44 Å, O at 1.60 Å, Ni at 1.76 Å, O at 1.92 Å, Ni at 2.08 Å, O at 2.24 Å and Ni at 2.40 Å beneath it as cut", "half a plane of O, with Zn at 0.16 Å, O at 0.33 Å, Ni at 0.49 Å, O at 0.65 Å, Ni at 0.80 Å, O at 0.97 Å, Ni at 1.13 Å, O at 1.29 Å and Ni at 1.45 Å beneath it as cut"]}, "method": {"name": "r²SCAN+U (U = 2.4 eV on Ni) on a slab", "program": "dft", "known_error": "Magnets with a gap are untested, and on ten faces of other crystals ionisation energies were on average 0.8 eV too low in r²SCAN and 0.4 eV off in HSE06, and up to 1.7 and 1.1 too low. No slab in those tests had a U."}, "notes": ["The slab was started in the crystal's magnetic order, and no other was tried at the face.", "The band edges are the crystal's own, and leave out the face's states in the gap, which either side may hold.", "The moments are sizes, for each element's outermost atoms, however deep those lie. Each is within a sphere whose radius is about 0.4 of its atom's shortest bond, so a change in that bond at the face changes the value by that alone.", "The cut leaves half of one plane on each side, and a face that ends in a whole plane can have very different values.", "The cut breaks 20.8 Ni–O (2.09 to 2.10 Å) and 5.2 Zn–O (2.10 to 2.12 Å) bonds per nm², for the two new faces together.", "The slab's two sides differ, so its energy and stress are their means, and any pair of numbers is in the order of the terminations.", "With a U, the d or f electrons at a face may have several states, and no other was sought.", "The slab is bare and stoichiometric. A learned potential (PET-OMat) chose its cut and starting positions, from which r²SCAN+U relaxed it, with its middle held. A reconstruction may have been missed.", "The remaining notes are on the crystal's structure and ground state.", "In our tests on oxides of divalent Mn or Ni, the gap in r²SCAN with a U was mostly too narrow, by up to 1.8 eV.", "r²SCAN+U can choose the wrong magnetic order, or give one to a crystal that really has none."], "values": {"mean_surface_energy_J_per_m2": 1.26, "ionisation_energy_eV": [5.47, 5.45], "electron_affinity_eV": [2.36, 2.34], "filled_surface_states_above_valence_top_eV": 0.22, "empty_surface_states_below_conduction_bottom_eV": 0.82, "mean_tensile_surface_stress_averaged_over_directions_N_per_m": 2.9, "outer_atoms_move_out_from_slab_middle_A": [{"O": 0.02}, {"O": 0.08}], "moment_within_spheres_of_topmost_atoms_μB": [{"Ni": 1.54}, {"Ni": 1.63}], "their_moment_within_spheres_in_the_crystal_μB": [{"Ni": 1.67}, {"Ni": 1.67}]}, "structure": {"cell": {"a": 2.967, "b": 4.193, "c": 38.604}, "sites": [["Zn", "4i", 0, 0, 0.1537], ["Ni", "2a", 0, 0, 0], ["Ni", "4i", 0, 0, 0.0764], ["Ni", "4i", 0, 0, 0.231], ["Ni", "4i", 0, 0, 0.3076], ["Ni", "4i", 0, 0, 0.3851], ["Ni", "4i", 0, 0, 0.4617], ["O", "2d", 0.5, 0, 0.5], ["O", "4j", 0.5, 0, 0.0382], ["O", "4j", 0.5, 0, 0.1144], ["O", "4j", 0.5, 0, 0.193], ["O", "4j", 0.5, 0, 0.2694], ["O", "4j", 0.5, 0, 0.3463], ["O", "4j", 0.5, 0, 0.4234]], "relaxed_in": "r²SCAN+U (U = 2.4 eV on Ni)", "starting_structure": "a calculated one from the Materials Project", "slab": {"atoms": 260, "thickness_A": 20.8, "surface_cell": {"a": 5.93, "b": 19.47, "gamma": 85.6}}}, "ground_state": {"method": "r²SCAN+U", "program": "dft", "energy_above_hull_meV_per_atom": 18, "magnetic_order": "antiferromagnetic"}, "notes_on_the_results": {"notes": ["HSE06 wasn't run on this slab, and so gives no band edges, but it gives the crystal a gap of 4.14 eV.", "Another cut of this face gives 1.28 J/m², as the mean of its two sides.", "Another cut of this face gives 1.31 J/m²."]}, "run_times": {"this_property": ["The learned potential PET-OMat, first guess at the structure, which DFT may not use (52 atoms): 11 s on 4 vCPUs (AMD EPYC).", "The learned potential PET-OMat, screening and relaxations of candidate slabs, 4 runs: from 12 s (at most 96 atoms) to 5.0 min (at most 173 atoms, 6 faces) on 16 vCPUs (AMD EPYC), summing to 8.4 min.", "r²SCAN+U single point, 8 runs (260 atoms, spin-polarised, cell with vacuum): from 11 min (8 k-points) to 2.5 h (30 k-points) on 32 vCPUs (Intel Xeon), summing to 5.8 h.", "r²SCAN+U single point (52 atoms, 48 k-points, spin-polarised): 1.9 min on 4 vCPUs (AMD EPYC 9R45).", "r²SCAN+U single point, 10 runs (spin-polarised): from 39 s (52 atoms, 28 k-points) to 33 min (260 atoms, 4 k-points, cell with vacuum) on 16 vCPUs, summing to 1.9 h.", "r²SCAN+U relaxation in a fixed cell, 7 runs (3 k-points, spin-polarised, cell with vacuum): from 4.7 min (156 atoms, 5 steps) to 17 min (260 atoms, 5 steps) on 16 vCPUs, summing to 75 min.", "r²SCAN+U relaxation in a fixed cell (260 atoms, 8 k-points, spin-polarised, cell with vacuum, 6 steps): 15 min on 32 vCPUs (Intel Xeon).", "r²SCAN+U single point with band energies, 3 runs (260 atoms, 8 k-points, bands at 14 k-points, spin-polarised, cell with vacuum): 25 to 42 min each on 32 vCPUs (Intel Xeon), summing to 95 min.", "r²SCAN+U single point with band energies, 2 runs (spin-polarised): 28 s (52 atoms, 20 k-points, bands at 1 k-point) and 35 min (260 atoms, 10 k-points, bands at 14 k-points, cell with vacuum) on 16 vCPUs (Intel Xeon).", "HSE06 single point with band energies (52 atoms, 15 k-points, bands at 6 k-points, spin-polarised): 2.2 min on 32 vCPUs (Intel Xeon).", "Together these used 307 vCPU-hours.", "These runs were for 6 cuts of its faces together."]}}